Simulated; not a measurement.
{"series": "Guests put into the same voids of amorphous Cu₅₀Ta₅₀, in which only the guest changes", "guest": "Mg", "host": "amorphous Cu₅₀Ta₅₀", "what": "One extra Mg atom, put in turn into each cell's roomiest void and the roomiest that lies 4.5 Å or more from that, and the lowest way that was found out of the place in which it comes to rest. That can be the site of a host atom, which it has pushed away. These are single hops, often uphill or with neighbours moving too, and not a path across the film.", "method": "Plane-wave PAW DFT in our DFT code, in neutral cells at the host's own lattice, with a Gaussian smearing of 0.1 eV and no vibrational terms. r²SCAN relaxed the atoms to about 0.025 eV/Å, and ran climbing-image elastic bands to 0.06, at the one k-point (¼, ¼, ¼) and without the program's default test that a top has only one unstable direction. Its energies are single points with a search for lower electronic states, on a shifted 2×2×2 mesh, with a smooth cutoff centred on 510 eV, and are extrapolated to no smearing. PBEsol and RPBE have the same structures, scaled to the host's volume in that functional, with no relaxation or search of their own, so a very low barrier can come out negative. They start from r²SCAN's state, or for a foreign guest from V to Ni afresh, with a moment on it.", "search": "The learned potential PET-MAD-S 1.6 let the guest fall, up to six times, to any lower state that it found within 2 Å or behind a barrier under 0.3 eV. It then pulled it in up to 16 directions until it rested in a well 2 Å or more away, and relaxed up to six of those paths. r²SCAN ran up to four of the lowest. From r²SCAN's start, another learned potential then made bands to up to 32 points around the guest, and r²SCAN ran up to three of the lowest. Where r²SCAN met a lower start, both searches proposed again from there, for up to six rounds in all. r²SCAN's lowest band from the last start that moves the guest 1.8 Å or more is given, with any that ends in a well preferred.", "definitions": "The solution energy is the cell's with the guest, less the host's and that of an atom of the guest's element. Where the host relaxed to a lower state once the guest was taken out, that state is the reference (host_settled_by_eV). The barrier is the path's top over its start, and the top over the element is the sum of those two. Any settling of the glass along the path counts in its top and end. An element's reference is its crystal, relaxed in each functional: hexagonal close-packed Mg. A rate is (kT/h) exp(−barrier/kT), with that prefactor assumed, for a guest that is already at the start. It ignores the hop back, and so is no rate of diffusion. Neighbours lie within 0.45 Å of the sum of the two covalent radii. Charges and volumes are Bader's, and are null where the program warned of unstable basins at or beside the guest, and for Be, whose charges proved erratic. Moments are Hirshfeld's, and in a host that is otherwise no magnet a small one on the cell alone may be an artefact. atoms_near lists those within 3.6 Å of the guest, by their x, y and z from it in Å. band is at the one k-point, and gives each image's distance of the guest from its start in Å, and its energy in eV. Of the other bands, an unfinished one was usually stopped as too high, so its top is no saddle, and one to no well ends under 0.05 eV below its top. band's_warnings are the program's own codes. estimated_change_at_a_relaxed_volume_eV comes from the pressures and the bulk modulus, and isn't included in any value.", "lab_check": "This missed its check. In 16 scored cases in glasses of metals alone, the main method's mean barrier was on average 48% from the measured activation energy of diffusion (Hahn et al., 1987; Dörner and Mehrer, 1991; Sharma et al., 1994; Faupel et al., 2003; Rigoni et al., 2024), and too low in all, where our mark was 20%. So these single hops' barriers and rates shouldn't be taken for those of long-range diffusion. Changes between guests in one glass were off by a mean of 0.18 eV, or 65% of their measured size, and 8 of the 8 over 0.3 eV had the right sign. Ag's mean barrier in CuZr was 32% over a doubtful measurement that we had set aside beforehand. No solution energy was checked.", "known_errors": "Sites differ, so in nitrides and carbides a case's mean solution energy has a standard error of about 0.24 eV (34% of its typical size), and its mean barrier one of 0.23 eV (18%). In other hosts those are 0.16 eV (26%) and 0.18 eV (16%). A missed path leaves a barrier too high, and a missed site leaves a solution energy too high and usually its barrier too low. A settling of the glass that no run exposed counts as binding, and leaves a solution energy too low. The later rounds of the search lowered the first round's top by over 0.1 eV in 161 of 791 voids. In 5% of hops the motion across the top is chiefly the host's, so the barrier of the guest's own step may differ. In 15 cases, a search twice as hard from another seed moved 90 solution energies by a mean of 0.24 eV (31% of their mean size): 22 down and 14 up by over 0.1 eV, and at worst by 2.0. It moved 88 barriers by a mean of 0.29 eV (22% of their mean size): 22 down and 24 up by over 0.1 eV, and at worst by 2.5. It moved those 15 cases' mean barriers by a mean of 0.16 eV (12% of their mean size). Going from the one k-point to the mesh moved 1309 barriers of voids and vacancies by a mean of 0.05 eV (5% of their mean size), and a 3×3×3 mesh then moved 16 voids' barriers by a mean of 0.02 eV (1% of their mean size). VASP's r²SCAN, on the same structures, differed from 23 barriers by a mean of 0.005 eV (0.5% of their mean size). The test of a top's order left 13 voids' barriers unchanged, 12 of them in metallic glasses. Three more, in trial cells of nitrides, gave no comparison, as the repeat found a lower start. No larger cell was tried.", "the_host": {"cells": "3 periodic cells with no surface, chosen from four or five for a low energy and no strong Bragg peak, though so small a cell can be partly ordered or demixed. Learned potentials quenched them from the melt (NEP89, under 1 GPa, at about 2 K/ps; PET-MAD-S 1.6 at about 50 K/ps). The learned PET-MAD-S 1.6 annealed each briefly and kept whichever of 550 or more local disturbances, swaps of unlike atoms among them, lowered it, and r²SCAN relaxed it to about zero stress. Such a glass can still settle further, and a deposited film can be more porous, less pure or crystalline.", "atoms_in_a_cell": {"Cu": 50, "Ta": 50}, "in_r²SCAN_without_spin": {"density_g_cm3": 13.54, "one_cell's_rough_bulk_modulus_GPa": 190, "states_at_the_Fermi_level_per_eV_and_atom": 0.66}}, "over_the_voids": {"solution_energy_eV": {"count": 6, "mean": {"r²SCAN": 0.82, "PBEsol": 0.85, "RPBE": 0.77}, "r²SCAN's_range": [0.13, 1.51], "r²SCAN's_standard_error": 0.23, "methods'_agreement_beyond_0.05_eV": {"on_each_member's_sign": {"agree": 6, "disagree": 0}, "on_each_pair's_order": {"agree": 13, "disagree": 0, "too_close_to_tell": 2}}}, "barrier_eV": {"count": 6, "mean": {"r²SCAN": 1.4, "RPBE": 1.3}, "r²SCAN's_range": [0.97, 1.82], "r²SCAN's_standard_error": 0.12, "methods'_agreement_beyond_0.05_eV": {"on_each_member's_sign": {"agree": 6, "disagree": 0}, "on_each_pair's_order": {"agree": 13, "disagree": 0, "too_close_to_tell": 2}}}, "top_over_the_element_eV": {"count": 6, "mean": {"r²SCAN": 2.21, "PBEsol": 2.24, "RPBE": 2.06}, "r²SCAN's_range": [1.52, 2.95], "r²SCAN's_standard_error": 0.23, "methods'_agreement_beyond_0.05_eV": {"on_each_member's_sign": {"agree": 6, "disagree": 0}, "on_each_pair's_order": {"agree": 15, "disagree": 0}}}}, "voids": [{"cell": 1, "took_the_site_of_a_host_atom": "Cu", "solution_energy_eV": {"r²SCAN": 1.36, "PBEsol": 1.44, "RPBE": 1.26}, "barrier_eV": {"r²SCAN": 1.59, "PBEsol": 1.55, "RPBE": 1.45}, "top_over_the_element_eV": {"r²SCAN": 2.95, "PBEsol": 2.99, "RPBE": 2.7}, "end_over_start_eV": {"r²SCAN": 0.97, "PBEsol": 0.86, "RPBE": 0.77}, "log10_of_the_hop's_rate_per_s": {"100 °C": {"r²SCAN": -8.6, "PBEsol": -8.0, "RPBE": -6.6, "spread": 2.0}, "400 °C": {"r²SCAN": 1.2, "PBEsol": 1.6, "RPBE": 2.3, "spread": 1.1}}, "in_r²SCAN": {"start's_distance_from_the_void_Å": 1.7, "at_the_start": {"neighbours": {"Cu": {"count": 7, "shortest_Å": 2.49, "mean_Å": 2.65}, "Ta": {"count": 7, "shortest_Å": 2.93, "mean_Å": 3.13}}, "charge_e": 1.57, "volume_Å³": 5.3, "moment_μB": 0.0, "atoms_near": "Cu -1.15 -2.20 -0.19; Cu 0.99 -0.62 2.30; Cu 0.24 0.92 -2.40; Cu 2.19 0.28 -1.45; Cu 2.36 0.95 0.84; Cu -1.61 1.68 -1.32; Cu -1.63 2.20 0.90; Ta -2.16 -0.15 1.97; Ta 0.71 2.86 -0.35; Ta 2.38 -1.89 0.00; Ta -2.93 -0.35 -0.77; Ta 0.65 1.89 2.46; Ta 0.20 -2.14 -2.48; Cu -1.56 -0.39 -3.07; Ta -0.62 -2.60 2.22"}, "host_atoms_displaced_over_1_Å_at_the_start": {"Cu": 3}, "rise_in_the_cell's_pressure_on_insertion_GPa": 2.64, "estimated_change_at_a_relaxed_volume_eV": {"solution_energy": -0.17, "barrier": -0.06}, "at_the_top": {"neighbours": {"Cu": {"count": 6, "shortest_Å": 2.47, "mean_Å": 2.8}, "Ta": {"count": 8, "shortest_Å": 2.76, "mean_Å": 3.12}}, "charge_e": 1.54, "volume_Å³": 5.5, "moment_μB": 0.0}, "moving_most_across_the_top": "Cu, 4.3 Å from the guest", "at_the_end": {"neighbours": {"Cu": {"count": 3, "shortest_Å": 2.54, "mean_Å": 2.59}, "Ta": {"count": 8, "shortest_Å": 2.64, "mean_Å": 2.91}}, "charge_e": 1.51, "volume_Å³": 5.1, "moment_μB": 0.0}, "jump_Å": 2.76, "neighbours_left_behind": 7, "other_atoms_that_moved_over_1_Å": ["Cu 2.9", "Cu 2.8", "Cu 2.7"], "band": [[0.0, 0.0], [0.3, 0.15], [0.5, 0.09], [0.6, 0.38], [1.0, 1.03], [1.2, 1.5], [1.6, 1.42], [2.1, 1.31], [2.5, 1.34], [2.7, 1.16], [2.8, 1.1]], "other_bands'_tops_eV": ["1.58", "1.88 (unfinished)", "1.97 (unfinished)", "2.03 (unfinished)", "2.07 (unfinished)"], "moved_with_spin": false, "rise_in_the_cell's_pressure_from_start_to_top_GPa": 0.42}}, {"cell": 1, "solution_energy_eV": {"r²SCAN": 1.51, "PBEsol": 1.48, "RPBE": 1.36}, "barrier_eV": {"r²SCAN": 1.24, "PBEsol": 1.27, "RPBE": 1.19}, "top_over_the_element_eV": {"r²SCAN": 2.74, "PBEsol": 2.75, "RPBE": 2.55}, "end_over_start_eV": {"r²SCAN": 0.06, "PBEsol": 0.06, "RPBE": 0.07}, "log10_of_the_hop's_rate_per_s": {"100 °C": {"r²SCAN": -3.8, "PBEsol": -4.2, "RPBE": -3.2, "spread": 1.0}, "400 °C": {"r²SCAN": 3.9, "PBEsol": 3.6, "RPBE": 4.2, "spread": 0.6}}, "in_r²SCAN": {"start's_distance_from_the_void_Å": 0.8, "at_the_start": {"neighbours": {"Cu": {"count": 5, "shortest_Å": 2.41, "mean_Å": 2.53}, "Ta": {"count": 6, "shortest_Å": 2.57, "mean_Å": 2.86}}, "charge_e": 1.52, "volume_Å³": 5.0, "moment_μB": 0.0, "atoms_near": "Cu -1.83 1.10 -1.14; Cu 0.27 2.35 -0.53; Cu 0.72 -1.04 2.12; Ta 1.70 -1.89 -0.37; Cu 0.49 0.84 -2.49; Cu 2.33 0.95 -0.94; Ta -1.19 1.40 1.98; Ta -0.83 -1.54 -2.23; Ta -2.75 -0.84 0.55; Ta 1.78 1.41 1.97; Ta -0.69 -3.05 0.36"}, "host_atoms_displaced_over_1_Å_at_the_start": {"Ta": 1}, "rise_in_the_cell's_pressure_on_insertion_GPa": 2.22, "estimated_change_at_a_relaxed_volume_eV": {"solution_energy": -0.12, "barrier": -0.06}, "at_the_top": {"neighbours": {"Cu": {"count": 6, "shortest_Å": 2.37, "mean_Å": 2.62}, "Ta": {"count": 6, "shortest_Å": 2.67, "mean_Å": 3.06}}, "charge_e": 1.5, "volume_Å³": 5.3, "moment_μB": 0.0, "atoms_near": "Cu -2.08 0.13 -1.12; Cu 0.27 -0.13 -2.42; Cu -0.16 2.40 -0.56; Cu 2.26 0.00 -1.01; Ta -1.42 0.22 2.25; Ta 1.15 -2.47 -0.33; Ta 1.63 0.29 2.27; Cu 0.28 -2.03 2.09; Cu 0.26 2.51 1.67; Ta 2.29 2.42 0.00; Ta -2.74 -1.88 0.63; Ta -1.09 -2.47 -2.07; Cu -1.17 1.91 -2.67; Cu 1.24 2.24 -2.45"}, "moving_most_across_the_top": "Cu, 2.5 Å from the guest", "at_the_end": {"neighbours": {"Cu": {"count": 8, "shortest_Å": 2.38, "mean_Å": 2.57}, "Ta": {"count": 4, "shortest_Å": 2.78, "mean_Å": 2.92}}, "charge_e": 1.54, "volume_Å³": 5.0, "moment_μB": 0.0}, "jump_Å": 2.09, "neighbours_left_behind": 4, "other_atoms_that_moved_over_1_Å": ["Cu 2.5", "Cu 2.1", "Ta 1.2"], "band": [[0.0, 0.0], [0.2, 0.16], [0.4, 0.54], [0.8, 1.01], [1.1, 1.15], [1.3, 1.1], [1.6, 0.82], [1.8, 0.57], [1.9, 0.31], [2.0, 0.08], [2.1, 0.03]], "other_bands'_tops_eV": ["1.20", "1.20", "1.51", "1.41 (unfinished)", "1.44 (unfinished)"], "moved_with_spin": false, "rise_in_the_cell's_pressure_from_start_to_top_GPa": 0.51}}, {"cell": 2, "took_the_site_of_a_host_atom": "Cu", "solution_energy_eV": {"r²SCAN": 0.13, "PBEsol": 0.15, "RPBE": 0.22}, "barrier_eV": {"PBEsol": 1.38, "RPBE": 1.26}, "top_over_the_element_eV": {"r²SCAN": 1.52, "PBEsol": 1.53, "RPBE": 1.48}, "end_over_start_eV": {"r²SCAN": 1.02, "PBEsol": 1.07, "RPBE": 0.93}, "log10_of_the_hop's_rate_per_s": {"100 °C": {"r²SCAN": -5.9, "PBEsol": -5.7, "RPBE": -4.1, "spread": 1.8}, "400 °C": {"r²SCAN": 2.7, "PBEsol": 2.8, "RPBE": 3.7, "spread": 1.0}}, "in_r²SCAN": {"start's_distance_from_the_void_Å": 1.5, "at_the_start": {"neighbours": {"Cu": {"count": 12, "shortest_Å": 2.64, "mean_Å": 2.88}, "Ta": {"count": 4, "shortest_Å": 2.93, "mean_Å": 3.15}}, "charge_e": 1.59, "volume_Å³": 5.7, "moment_μB": 0.0}, "host_atoms_displaced_over_1_Å_at_the_start": {"Cu": 2}, "rise_in_the_cell's_pressure_on_insertion_GPa": 2.21, "estimated_change_at_a_relaxed_volume_eV": {"solution_energy": -0.12, "barrier": -0.03}, "at_the_top": {"neighbours": {"Cu": {"count": 10, "shortest_Å": 2.33, "mean_Å": 2.68}, "Ta": {"count": 2, "shortest_Å": 3.07, "mean_Å": 3.16}}, "charge_e": 1.57, "volume_Å³": 5.4, "moment_μB": 0.0, "atoms_near": "Cu 1.53 -0.61 -1.65; Cu -2.06 0.78 -0.95; Cu -1.76 0.08 1.68; Cu 0.70 -0.55 2.27; Cu 0.84 2.36 -0.62; Cu 1.82 -1.90 0.37; Cu -0.23 0.82 -2.63; Cu 2.92 0.42 0.02; Ta -0.65 -2.68 1.35; Cu -0.25 1.95 2.38; Cu 1.96 1.70 1.77; Ta -2.93 -1.40 -0.24; Ta -1.81 3.05 0.56"}, "moving_most_across_the_top": "Cu, 2.3 Å from the guest", "at_the_end": {"neighbours": {"Cu": {"count": 8, "shortest_Å": 2.37, "mean_Å": 2.67}, "Ta": {"count": 4, "shortest_Å": 2.84, "mean_Å": 2.96}}, "charge_e": 1.56, "volume_Å³": 5.3, "moment_μB": 0.0}, "jump_Å": 2.8, "neighbours_left_behind": 11, "other_atoms_that_moved_over_1_Å": ["Cu 2.6", "Cu 2.6", "Cu 2.4"], "band": [[0.0, 0.0], [0.3, 0.2], [0.8, 0.65], [1.0, 0.75], [1.3, 0.61], [1.5, 0.26], [1.6, 0.45], [1.8, 1.16], [2.0, 1.39], [2.5, 1.17], [2.8, 1.0]], "other_bands'_tops_eV": ["2.75", "1.72 (unfinished)", "2.76 (unfinished)", "2.98 (unfinished)"], "moved_with_spin": false, "rise_in_the_cell's_pressure_from_start_to_top_GPa": 0.26}}, {"cell": 2, "took_the_site_of_a_host_atom": "Cu", "solution_energy_eV": {"r²SCAN": 1.03, "PBEsol": 1.07, "RPBE": 1.05}, "barrier_eV": {"r²SCAN": 0.97, "PBEsol": 0.96, "RPBE": 0.87}, "top_over_the_element_eV": {"r²SCAN": 2.0, "PBEsol": 2.03, "RPBE": 1.92}, "end_over_start_eV": {"r²SCAN": 0.48, "PBEsol": 0.44, "RPBE": 0.35}, "log10_of_the_hop's_rate_per_s": {"100 °C": {"r²SCAN": -0.2, "PBEsol": 0.0, "RPBE": 1.1, "spread": 1.3}, "400 °C": {"r²SCAN": 5.9, "PBEsol": 6.0, "RPBE": 6.6, "spread": 0.7}}, "in_r²SCAN": {"start's_distance_from_the_void_Å": 2.9, "at_the_start": {"neighbours": {"Cu": {"count": 7, "shortest_Å": 2.43, "mean_Å": 2.74}, "Ta": {"count": 6, "shortest_Å": 2.84, "mean_Å": 2.97}}, "charge_e": 1.54, "volume_Å³": 5.3, "moment_μB": 0.0, "atoms_near": "Cu 0.94 -0.58 -2.16; Cu -2.44 0.50 0.23; Cu -1.50 -1.61 1.23; Cu 1.24 1.82 1.68; Cu 1.02 1.95 -1.80; Ta 2.72 0.73 -0.35; Ta 1.05 -1.62 2.18; Ta -0.70 2.86 0.09; Ta -0.86 0.79 2.74; Cu 2.31 -1.89 -0.31; Ta -1.53 -2.04 -1.59; Ta -1.50 0.48 -2.69; Cu 0.27 -3.12 0.04"}, "host_atoms_displaced_over_1_Å_at_the_start": {"Cu": 3}, "rise_in_the_cell's_pressure_on_insertion_GPa": 2.2, "estimated_change_at_a_relaxed_volume_eV": {"solution_energy": -0.12, "barrier": -0.05}, "at_the_top": {"neighbours": {"Cu": {"count": 6, "shortest_Å": 2.39, "mean_Å": 2.72}, "Ta": {"count": 5, "shortest_Å": 2.76, "mean_Å": 2.91}}, "charge_e": 1.52, "volume_Å³": 5.6, "moment_μB": 0.0, "atoms_near": "Cu -0.07 1.75 1.62; Cu -0.81 -1.09 -2.04; Cu 2.43 -1.14 0.61; Ta 1.96 -0.13 -1.93; Ta -0.16 -2.37 1.49; Cu -0.07 1.43 -2.42; Cu 1.05 -2.45 -0.99; Ta -1.79 2.23 -0.53; Ta -2.08 0.35 2.11; Cu 1.46 0.25 2.68; Ta 2.62 1.50 0.61; Cu -2.53 -1.97 0.44; Cu -3.43 0.04 -0.52"}, "moving_most_across_the_top": "Cu, 2.4 Å from the guest", "at_the_end": {"neighbours": {"Cu": {"count": 6, "shortest_Å": 2.51, "mean_Å": 2.6}, "Ta": {"count": 7, "shortest_Å": 2.82, "mean_Å": 3.2}}, "charge_e": 1.55, "volume_Å³": 5.4, "moment_μB": 0.0}, "jump_Å": 2.42, "neighbours_left_behind": 6, "other_atoms_that_moved_over_1_Å": ["Cu 2.7", "Cu 2.6", "Ta 2.5"], "band": [[0.0, 0.0], [0.1, 0.28], [0.4, 0.89], [0.8, 0.97], [1.4, 0.97], [1.7, 0.72], [1.9, 0.28], [2.1, 0.23], [2.1, 0.42], [2.3, 0.43], [2.4, 0.37]], "band's_warnings": ["neb_end_point"], "other_bands'_tops_eV": ["0.97", "0.97", "0.97", "1.39 (unfinished)", "2.96 (unfinished)"], "moved_with_spin": false, "rise_in_the_cell's_pressure_from_start_to_top_GPa": 0.41}}, {"cell": 3, "took_the_site_of_a_host_atom": "Cu", "solution_energy_eV": {"r²SCAN": 0.53, "PBEsol": 0.54, "RPBE": 0.38}, "barrier_eV": {"r²SCAN": 1.82, "PBEsol": 1.87, "RPBE": 1.8}, "top_over_the_element_eV": {"r²SCAN": 2.35, "PBEsol": 2.41, "RPBE": 2.18}, "end_over_start_eV": {"r²SCAN": 0.31, "PBEsol": 0.34, "RPBE": 0.47}, "log10_of_the_hop's_rate_per_s": {"100 °C": {"r²SCAN": -11.7, "PBEsol": -12.3, "RPBE": -11.4, "spread": 0.9}, "400 °C": {"r²SCAN": -0.5, "PBEsol": -0.8, "RPBE": -0.3, "spread": 0.5}}, "in_r²SCAN": {"start's_distance_from_the_void_Å": 3.3, "at_the_start": {"neighbours": {"Cu": {"count": 7, "shortest_Å": 2.46, "mean_Å": 2.66}, "Ta": {"count": 7, "shortest_Å": 2.95, "mean_Å": 3.2}}, "charge_e": 1.58, "volume_Å³": 5.4, "moment_μB": 0.0, "atoms_near": "Cu -0.91 -0.11 -2.29; Cu 0.88 1.02 2.09; Cu -0.60 -2.41 0.62; Cu -2.54 0.30 0.71; Cu 1.77 -1.99 -0.23; Cu 0.13 2.63 0.67; Ta 1.86 -0.17 -2.28; Ta -1.16 -0.42 2.81; Cu -2.32 -1.69 -1.16; Ta 3.04 0.30 0.66; Ta -1.80 2.37 -1.11; Ta 2.01 2.36 -1.01; Ta 0.10 -2.63 -2.13; Ta 1.68 -1.49 2.56"}, "host_atoms_displaced_over_1_Å_at_the_start": {"Cu": 7, "Ta": 2}, "rise_in_the_cell's_pressure_on_insertion_GPa": 2.35, "estimated_change_at_a_relaxed_volume_eV": {"solution_energy": -0.13, "barrier": -0.03}, "at_the_top": {"neighbours": {"Cu": {"count": 7, "shortest_Å": 2.37, "mean_Å": 2.54}, "Ta": {"count": 4, "shortest_Å": 2.74, "mean_Å": 2.98}}, "charge_e": 1.54, "volume_Å³": 5.0, "moment_μB": 0.0, "atoms_near": "Cu 0.68 -1.20 1.93; Cu -1.62 -0.07 -1.79; Cu 1.38 1.98 0.22; Cu 0.33 1.57 -1.96; Cu 2.54 -0.38 -0.08; Cu -1.14 2.16 0.93; Ta -2.04 -0.32 1.80; Ta 1.27 -1.07 -2.31; Cu -1.87 -2.10 -0.51; Ta 0.56 -2.98 -0.21; Ta 0.08 1.33 3.00; Cu -1.22 -2.78 1.75"}, "moving_most_across_the_top": "the guest", "at_the_end": {"neighbours": {"Cu": {"count": 9, "shortest_Å": 2.5, "mean_Å": 2.73}, "Ta": {"count": 4, "shortest_Å": 2.9, "mean_Å": 3.07}}, "charge_e": 1.57, "volume_Å³": 5.4, "moment_μB": 0.0}, "jump_Å": 2.94, "neighbours_left_behind": 8, "other_atoms_that_moved_over_1_Å": ["Cu 2.8", "Cu 2.3"], "band": [[0.0, 0.0], [0.1, 0.12], [0.6, 0.93], [1.1, 1.41], [1.5, 1.57], [1.9, 1.7], [2.1, 1.75], [2.3, 1.65], [2.5, 1.28], [2.8, 0.58], [2.9, 0.21]], "other_bands'_tops_eV": ["1.76", "2.20", "2.42 (to no well)", "2.03 (unfinished)", "2.22 (unfinished)"], "moved_with_spin": false, "rise_in_the_cell's_pressure_from_start_to_top_GPa": 0.26}}, {"cell": 3, "took_the_site_of_a_host_atom": "Cu", "solution_energy_eV": {"r²SCAN": 0.33, "PBEsol": 0.4, "RPBE": 0.33}, "barrier_eV": {"PBEsol": 1.33, "RPBE": 1.23}, "top_over_the_element_eV": {"PBEsol": 1.73, "RPBE": 1.56}, "end_over_start_eV": {"PBEsol": 0.0}, "log10_of_the_hop's_rate_per_s": {"100 °C": {"r²SCAN": -5.9, "PBEsol": -5.1, "RPBE": -3.7, "spread": 2.2}, "400 °C": {"r²SCAN": 2.7, "PBEsol": 3.2, "RPBE": 4.0, "spread": 1.3}}, "in_r²SCAN": {"start's_distance_from_the_void_Å": 3.9, "at_the_start": {"neighbours": {"Cu": {"count": 6, "shortest_Å": 2.48, "mean_Å": 2.66}, "Ta": {"count": 6, "shortest_Å": 2.83, "mean_Å": 2.99}}, "charge_e": 1.55, "volume_Å³": 5.3, "moment_μB": 0.0, "atoms_near": "Cu -1.51 -1.82 0.77; Cu 1.37 -0.67 2.15; Cu 1.22 2.12 -0.99; Cu -1.15 0.36 2.42; Cu 0.43 0.35 -2.68; Cu -0.80 -1.53 -2.14; Ta -1.85 1.22 -1.76; Ta 1.20 -2.67 0.22; Ta 2.93 0.01 -0.10; Ta -1.05 2.64 0.73; Ta 1.32 2.02 1.92; Ta -3.11 0.49 0.63; Cu 1.98 -1.57 -2.36"}, "host_atoms_displaced_over_1_Å_at_the_start": {"Cu": 5}, "rise_in_the_cell's_pressure_on_insertion_GPa": 2.16, "estimated_change_at_a_relaxed_volume_eV": {"solution_energy": -0.11, "barrier": -0.03}, "at_the_top": {"neighbours": {"Cu": {"count": 7, "shortest_Å": 2.26, "mean_Å": 2.55}, "Ta": {"count": 4, "shortest_Å": 2.66, "mean_Å": 2.94}}, "charge_e": 1.53, "volume_Å³": 5.1, "moment_μB": 0.0}, "moving_most_across_the_top": "Cu, 2.4 Å from the guest", "at_the_end": {"neighbours": {"Cu": {"count": 8, "shortest_Å": 2.47, "mean_Å": 2.71}, "Ta": {"count": 5, "shortest_Å": 2.73, "mean_Å": 2.95}}, "charge_e": 1.55, "volume_Å³": 5.2, "moment_μB": 0.0}, "jump_Å": 3.46, "neighbours_left_behind": 8, "other_atoms_that_moved_over_1_Å": ["Cu 2.7", "Cu 2.6", "Cu 2.5", "Cu 2.4"], "band": [[0.0, 0.0], [0.1, 0.24], [0.2, 0.53], [0.3, 0.81], [0.6, 1.02], [0.8, 0.97], [1.2, 1.15], [1.7, 1.31], [2.4, 1.08], [3.1, 0.37], [3.5, -0.02]], "other_bands'_tops_eV": ["1.52", "1.98", "1.74 (unfinished)", "1.82 (unfinished)", "2.41 (unfinished)"], "moved_with_spin": false, "rise_in_the_cell's_pressure_from_start_to_top_GPa": 0.31}}], "run_times": ["a search for paths on the learned potential PET-MAD-S 1.6 (101 atoms): 2,813 s on 16 vCPUs (AMD EPYC).", "r²SCAN relaxations and elastic bands in our DFT code, for a guest in a void, 16 runs (101 atoms): 62 to 183 s each on one H100.", "searches for saddles and their ends with a learned potential, and not DFT, 8 runs (101 atoms): 69 to 175 s each on one shared H100.", "searches for lower electronic states, and single points in r²SCAN, PBEsol and RPBE, in our DFT code, 7 runs (100 to 101 atoms): 58 to 164 s each on one H100.", "a search for paths on the learned potential PET-MAD-S 1.6, 2 runs (101 atoms): 2,378 to 2,466 s each on 4 vCPUs (AMD EPYC).", "r²SCAN relaxation of an element's crystal in our DFT code (2 atoms): 7 s on 8 vCPUs (AMD EPYC).", "PBEsol relaxation of an element's crystal in our DFT code (2 atoms): 6 s on 8 vCPUs (AMD EPYC).", "RPBE relaxation of an element's crystal in our DFT code (2 atoms): 7 s on 8 vCPUs (AMD EPYC).", "searches for lower electronic states, and single points in r²SCAN, PBEsol and RPBE, in our DFT code, 2 runs (100 atoms): 49 to 52 s each on one H200."]}